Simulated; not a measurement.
{"formula": "CaLaMg2Ni", "space_group": "P4/mmm", "property": "electric field gradients and quadrupole couplings", "method": {"name": "r²SCAN", "program": "our DFT code", "known_error": "In our tests on 74 crystals, 83 quadrupole couplings of various elements lay typically 10% from the measured ones, and within 25% four times in five, though small ones can be far off."}, "notes": ["The gradients are for atoms at rest. Vzz is the tensor's principal value of largest size. A coupling is the size of eQVzz/h, for the isotope's tabulated quadrupole moment Q (Stone, IAEA, INDC(NDS)-0833, 2021).", "The gradient at Ni is less sure than the known error says. In our repeats of gradients over 0.3 × 10²¹ V/m² that passed our other checks, our DFT code's and VASP's sizes differed by over a quarter at 17 of 48 sites of Ni and 12 of 44 of Ir, against 4% of all others."], "caution": "Some of these results are doubtful; see the notes after them.", "structure": {"cell": {"a": 5.214, "c": 5.045}, "sites": [["Ca", "1a", 0, 0, 0], ["La", "1c", 0.5, 0.5, 0], ["Mg", "2e", 0, 0.5, 0.5], ["Ni", "1d", 0.5, 0.5, 0.5]], "relaxed_in": "r²SCAN", "starting_structure": "a calculated one from the Alexandria database"}, "values": {"sites": {"Ca": {"Vzz_1e21_V_per_m2": 0.88, "asymmetry": 0.0, "isotope": "43Ca", "quadrupole_coupling_size_MHz": 0.872, "highest_NQR_line_MHz": 0.187}, "La": {"Vzz_1e21_V_per_m2": 6.1, "asymmetry": 0.0, "Vzz_axis": "along c (towards a neighbouring Ni)", "isotope": "139La", "quadrupole_coupling_size_MHz": 30.4, "highest_NQR_line_MHz": 6.51}, "Mg": {"Vzz_1e21_V_per_m2": -2.9, "asymmetry": 0.3, "isotope": "25Mg", "quadrupole_coupling_size_MHz": 14.0, "highest_NQR_line_MHz": 4.11}, "Ni": {"Vzz_1e21_V_per_m2": 15.3, "asymmetry": 0.0, "isotope": "61Ni", "quadrupole_coupling_size_MHz": 59.8, "highest_NQR_line_MHz": 29.9}}}, "ground_state": {"method": "r²SCAN", "program": "our DFT code", "energy_above_hull_meV_per_atom": 56, "magnetic_order": "none"}, "notes_on_the_results": {"notes": ["At Ca, Mg and Ni, a coarser mesh of k-points may change the gradient by up to a quarter, or by 0.04 × 10²¹ V/m² where it is small."]}, "run_times": {"this_property": ["Our DFT code, r²SCAN single point with electric field gradients, 2 runs (5 atoms): 23 s (1,296 k-points) and 43 s (2,816 k-points) on 4 vCPUs (AMD EPYC)."]}}